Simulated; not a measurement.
{"formula": "Tl2Cu(SeO4)2·6H2O", "space_group": "P2_1/c", "property": "refractive index and optical absorption", "method": {"name": "r²SCAN by independent particles, moved to HSE06's gap, without excitons, local fields, phonons or spin–orbit coupling", "program": "dft", "known_error": "We have no test on magnets, and in our tests on 54 other crystals with direct gaps over 1.2 eV, it missed the refractive index measured below the gap by 3% on average."}, "notes": ["The onsets share the error of HSE06's gap. In our tests on nine magnetic oxides of copper, HSE06's gap was always wider than the measured one, by 1.4 eV on average.", "The remaining notes are on the crystal's structure and ground state.", "r²SCAN can choose the wrong magnetic order, or give one to a crystal that really has none."], "caution": "Some of these results are doubtful; see the notes after them.", "structure": {"cell": {"a": 6.3, "b": 12.478, "c": 9.357, "beta": 104.55}, "sites": [["Tl", "4e", 0.3458, 0.1502, 0.6272], ["Cu", "2a", 0, 0, 0], ["H", "4e", 0.0105, 0.1905, 0.8328], ["H", "4e", 0.0707, 0.6011, 0.785], ["H", "4e", 0.0873, 0.1211, 0.2305], ["H", "4e", 0.3137, 0.636, 0.5332], ["H", "4e", 0.3101, 0.0861, 0.1922], ["H", "4e", 0.3257, 0.5559, 0.4046], ["Se", "4e", 0.2719, 0.6364, 0.1067], ["O", "4e", 0.031, 0.6706, 0.1332], ["O", "4e", 0.0388, 0.1166, 0.8076], ["O", "4e", 0.1564, 0.1071, 0.1489], ["O", "4e", 0.2424, 0.5657, 0.955], ["O", "4e", 0.2837, 0.5613, 0.4993], ["O", "4e", 0.4078, 0.5614, 0.2462], ["O", "4e", 0.4179, 0.7451, 0.0994]], "relaxed_in": "r²SCAN", "starting_structure": "a calculated one from the Materials Project"}, "values": {"refractive_index_at_long_wavelengths": 1.62, "electronic_permittivity": 2.64, "refractive_index_at_589_nm": 1.64, "refractive_index_at_589_nm_by_polarisation": {"at 46° from c": 1.63, "along b": 1.64, "at 32° from a": 1.65}, "birefringence_at_long_wavelengths": 0.014, "birefringence_at_589_nm": 0.014, "abbe_number": 58, "onset_of_direct_absorption_at_1_per_μm_eV": 5.28, "onset_above_band_gap_eV": 1.05, "onset_of_direct_absorption_at_10_per_μm_eV": 7.5, "direct_absorption_at_589_nm_per_μm": 0, "efficiency_of_an_ideal_solar_cell_0.5_μm_thick_by_direct_absorption_percent": 0.0}, "measured": ["Measured: refractive index 1.6565 (monoclinic, single crystal, at 589 nm, middle principal value).", "Measured: refractive index 1.6396 (monoclinic, single crystal, at 589 nm, least principal value).", "Measured: refractive index 1.6537 (monoclinic, single crystal, at 486 nm, least principal value).", "Measured: refractive index 1.672 (monoclinic, single crystal, at 589 nm, greatest principal value).", "Measured: refractive index 1.6867 (monoclinic, single crystal, at 486 nm, greatest principal value).", "Measured: size of the birefringence 0.0324 (monoclinic Tutton's salt, single crystal, at 589 nm)."], "ground_state": {"method": "r²SCAN", "program": "dft", "energy_above_hull_meV_per_atom": 0, "magnetic_order": "ferromagnetic", "kind_of_order_is_decided_in_this_method": false}, "notes_on_the_results": {"notes": ["Every transition is moved up by 2.72 eV, which makes the least direct gap 4.26 eV, as in HSE06. The band gap in HSE06 is 4.23 eV, and without phonons nothing is absorbed between the two.", "The transition across r²SCAN's least direct gap, at Γ, is forbidden or nearly so: its Kane energy 2|p|²/m is under 0.01 eV. No transition at that point up to 3.0 eV higher has a mean Kane energy of 1 eV.", "Direct absorption that is under 1 per μm, but can still matter in a thick piece, begins at the least direct gap of 4.26 eV.", "Some polarisation reaches 1 per μm at 5.27 eV, and each has done so by 5.90 eV. But they don't all reach it at once until 6.62 eV.", "Up to 11 eV, the mean ε₂, smoothed by 0.1 eV, has peaks of 0.30 at 6.7 eV, 2.2 at 8.0 eV and 4.8 at 9.5 eV.", "The shift exceeds the gap that it corrects, so the strength of the absorption near the edge is uncertain. Where that absorption is strong, the index is uncertain too, even at long wavelengths. In a magnet one shift for all transitions is crude, and those within an ion's own shell, which colour many such crystals, are missing. If p, d or f levels of Tl form a band edge, spin–orbit coupling mixes them, which can brighten a weak or forbidden transition, though not one that parity forbids, and can shrink the spread between polarisations.", "The remaining notes are on the crystal's structure and ground state.", "The magnetic order is undecided, since the lowest states are too close to rank with confidence.", "Without a U, the gap in r²SCAN of a compound with moments on an open d shell can be several times too narrow."]}, "run_times": {"this_property": ["HSE06 single point with band energies (62 atoms, 12 k-points, bands at 6 k-points, spin-polarised): 2.5 min on 32 vCPUs (Intel Xeon).", "r²SCAN single point with independent-particle optics (62 atoms, 63 k-points, 337 bands, k·p interpolation between the k-points, spin-polarised): 4.8 min on 16 vCPUs (Intel Xeon).", "r²SCAN single point with independent-particle optics (62 atoms, 63 k-points, 1 k-point for the optics, 83 empty bands, spin-polarised): 3.7 min on 16 vCPUs (Intel Xeon).", "Together these used 3.6 vCPU-hours."]}}